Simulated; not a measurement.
{"formula": "BiCdO2Br", "space_group": "P2_1/m", "property": "electric field gradients and quadrupole couplings", "method": {"name": "r²SCAN+rVV10", "program": "dft", "known_error": "In our tests on 74 crystals, 83 quadrupole couplings of various elements lay typically 10% from the measured ones, and within 25% four times in five, though small ones can be far off."}, "notes": ["The gradients are for atoms at rest. Vzz is the tensor's principal value of largest size. A coupling is the size of eQVzz/h, for the isotope's tabulated quadrupole moment Q (Stone, IAEA, INDC(NDS)-0833, 2021, and for Bi arXiv:2503.19488). A site's number counts its element's sites in the structure's order. The gradients are calculated with harder PAW data than usual, which can change the gradients at elements other than Bi by about a tenth.", "Spin–orbit coupling is left out, which can move the gradients at and beside Bi. In our tests it moved some heavy elements' by next to nothing, and Bi's in Bi₂Se₃ by over half.", "The remaining notes are on the crystal's structure and ground state.", "Without spin–orbit coupling, a wide gap in r²SCAN+rVV10 of an oxide of Bi is typically within about 10% of the measured edge of absorption.", "With spin–orbit coupling a gap in r²SCAN+rVV10 is usually too narrow, so it needn't be nearer the real one than the gap without."], "structure": {"cell": {"a": 6.345, "b": 4.146, "c": 7.653, "beta": 101.57}, "sites": [["Bi", "2e", 0.1817, 0.25, 0.4047], ["Cd", "2e", 0.153, 0.25, 0.9067], ["O", "2e", 0.9609, 0.25, 0.5948], ["O", "2e", 0.9876, 0.25, 0.1448], ["Br", "2e", 0.5383, 0.25, 0.8089]], "relaxed_in": "r²SCAN+rVV10", "starting_structure": "a calculated one from the Open Quantum Materials Database"}, "values": {"sites": {"Bi": {"Vzz_1e21_V_per_m2": -46.0, "asymmetry": 0.36, "Vzz_axis": "at 34° to its shortest bond (to O)", "isotope": "209Bi", "quadrupole_coupling_size_MHz": 469, "highest_NQR_line_MHz": 77.4}, "Cd": {"Vzz_1e21_V_per_m2": 9.92, "asymmetry": 0.39}, "O1": {"Vzz_1e21_V_per_m2": -3.26, "asymmetry": 0.2, "isotope": "17O", "quadrupole_coupling_size_MHz": 2.02, "highest_NQR_line_MHz": 0.6}, "O2": {"Vzz_1e21_V_per_m2": 4.28, "asymmetry": 0.41, "isotope": "17O", "quadrupole_coupling_size_MHz": 2.65, "highest_NQR_line_MHz": 0.77}, "Br": {"Vzz_1e21_V_per_m2": 14.4, "asymmetry": 0.1, "isotope": "79Br", "quadrupole_coupling_size_MHz": 107, "highest_NQR_line_MHz": 53.8}}}, "ground_state": {"method": "r²SCAN+rVV10", "program": "dft", "energy_above_hull_meV_per_atom": 0, "magnetic_order": "none"}, "notes_on_the_results": {"notes": ["By Löwdin's projections, Bi's p orbital along the axis of Vzz holds 0.71 electrons, and the two across it 0.55 each on average. These counts move charge from anions to cations, so they compare only between sites with like neighbours, and to about 0.03 electron. In our tests an imbalance of under 0.2 electron followed the gradient poorly.", "The remaining notes are on the crystal's structure and ground state.", "An estimate puts this formula's other structure higher. It rests on a stored DFT result in the DFT code's r²SCAN, shifted by a fit to the scale of the DFT code's r²SCAN+rVV10. Only the shift depends on a structure that a learned potential relaxed."]}, "run_times": {"this_property": ["r²SCAN+rVV10 single point with electric field gradients (10 atoms, 180 k-points, 800 eV cutoff): 72 s on 4 vCPUs (Intel Xeon).", "r²SCAN+rVV10 single point (10 atoms, 180 k-points): 31 s on 4 vCPUs (Intel Xeon).", "Together these used 6.9 vCPU-minutes."]}}